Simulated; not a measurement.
{"formula": "Nb3B3C", "space_group": "Cmcm", "property": "electron–phonon coupling and superconductivity", "method": {"name": "Harmonic phonons and their coupling to the electrons by linear response in r²SCAN, without spin–orbit coupling, and then the isotropic Eliashberg equations, with an assumed μ* of 0.13, the conventional value (arXiv:cond-mat/9604124), which we take at the phonons' root mean square energy", "program": "dft", "known_error": "In our tests on 39 superconductors it gave 0.3 to 5.5 times the measured transition temperature, and typically 1.3 times, on 20 its λ was typically 1.5 times the value inferred from experiment, and a few metals that hardly superconduct, or don't, got transitions of up to 12 K."}, "notes": ["The mesh of phonons stands for a supercell 13 Å wide. The electrons' smearing of 0.4 eV, with which the phonons were calculated, can hide a weak charge-density wave. For the sums over the Fermi surface, the phonons and their coupling were interpolated onto a much denser mesh.", "With an eighth of the points on the mesh for the Fermi surface, λ comes out within 1%, and the transition within 0.1 K. The full mesh's density of states is within 3% of the converged one. The phonons' own mesh wasn't refined. At q = (0, 1, 0), q = (0, 1, 0.5), q = (0.5, 0.5, 0) and q = (0.5, 0.5, 0.5) in the reciprocal axes of the cell that is given, where a distortion would double the primitive cell, the phonons are merely interpolated, so an instability there could be missed.", "Our own script gets the gap at 0 K, which is Δ and not 2Δ, from the isotropic transition by Mitrović's fit, the coherence length from that gap, and the penetration depth from λ and the plasma energy, as means over directions for a crystal without defects."], "caution": "Some of these results are doubtful; see the notes after them.", "structure": {"cell": {"a": 3.265, "b": 28.697, "c": 3.131}, "sites": [["Nb", "4c", 0, 0.0468, 0.25], ["Nb", "4c", 0, 0.7126, 0.25], ["Nb", "4c", 0, 0.862, 0.25], ["B", "4c", 0, 0.421, 0.25], ["B", "4c", 0, 0.4845, 0.25], ["B", "4c", 0, 0.6124, 0.25], ["C", "4c", 0, 0.7877, 0.25]], "relaxed_in": "r²SCAN", "starting_structure": "a measured one from the Crystallography Open Database"}, "values": {"electron_phonon_coupling_lambda": 0.54, "lambda_by_the_element_that_moves": {"Nb": 0.41, "B": 0.07, "C": 0.06}, "three_lowest_branches_share_of_lambda_percent": 42, "most_strongly_coupled_share_of_the_zone_that_gives_half_of_lambda_percent": 35, "superconducting_temperature_K": 2.7, "superconducting_temperature_at_other_mu_star_K": {"0.10": 4.3, "0.16": 1.6}, "superconducting_temperature_anisotropic_K": 7.2, "superconducting_temperature_by_mcmillans_formula_K": 3.2, "superconducting_temperature_by_allen_and_dynes_formula_K": 3.3, "superconducting_gap_meV": 0.41, "gap_spread_percent": 220, "london_penetration_depth_nm": 59, "coherence_length_nm": 180, "sommerfeld_coefficient_with_phonon_enhancement_mJ_per_K2_per_mol_of_formula_units": 5.7, "states_of_both_spins_at_fermi_level_per_eV_per_atom": 0.22, "plasma_energy_eV": 4.1, "root_mean_square_fermi_speed_1e6_m_per_s": 0.55, "coupling_weighted_logarithmic_mean_phonon_energy_meV": 26, "coupling_weighted_root_mean_square_phonon_energy_meV": 40, "lambda_times_mean_square_phonon_energy_meV2": 840, "phonon_energy_below_which_half_of_lambda_lies_meV": 24, "highest_phonon_energy_meV": 97}, "ground_state": {"method": "r²SCAN", "program": "dft", "energy_above_hull_meV_per_atom": 2, "magnetic_order": "none"}, "notes_on_the_results": {"notes": ["The anisotropic transition temperature is from equations that let the gap vary over the Fermi surface, and follow the density of states away from the Fermi level. At a quarter of that temperature, the middle 90% of the states at the Fermi level have gaps of 0.12 to 1.46 meV, a spread of 220% of their mean.", "A run warned that the anisotropic equations gave gaps of both signs. An assumed μ* can then stand for too little repulsion, so their transition temperature may be too high."]}, "run_times": {"this_property": ["r²SCAN single point (14 atoms, 56 k-points): 7 s on 4 vCPUs (AMD EPYC).", "r²SCAN single point (14 atoms, 576 k-points): 11 s on 16 vCPUs (AMD EPYC).", "r²SCAN relaxation (14 atoms, 252 k-points, 5 steps): 8 s on 16 vCPUs (AMD EPYC).", "r²SCAN DFPT electron–phonon coupling with its ground state, Boltzmann resistivity and Eliashberg equations (14 atoms, 540 k-points, 20-point q-mesh, 10,240-point fine k- and q-mesh): 46 min on 60 vCPUs (Intel Xeon).", "Together these used 47 vCPU-hours."]}}